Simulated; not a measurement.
{"formula": "Ti3VNi2", "space_group": "Pmma", "property": "plasma frequency and Fermi velocity", "method": {"name": "r²SCAN", "program": "The DFT code and BoltzTraP2 26.3.1", "known_error": "In our tests on 28 metals, its plasma frequencies missed the measured ones by 13% in the median and were mostly too high, most of all in the magnets Fe and FeSn, at 1.7 and 2.6 times the measured."}, "notes": ["BoltzTraP2 interpolated the bands from 1864 irreducible k-points. The sums over the Fermi surface are at 300 K, without spin–orbit coupling. The plasma frequency is Drude's, unscreened. All electrons are taken to have one mean free path λ, which isn't calculated. Correlations that make electrons heavier are left out.", "These are the figures of the magnetic order that is given, and can change much with that order.", "The remaining notes are on the crystal's structure and ground state.", "r²SCAN can give a metal moments that are too large, or that the real one lacks, and can choose the wrong order."], "caution": "The crystal's structure or ground state is in some doubt; see the notes after the results.", "values": {"plasma_frequency_eV": 2.08, "rms_fermi_velocity_1e5_m_per_s": 1.64, "resistivity_times_mean_free_path_1e-16_ohm_m2": 20.8, "lowest_plasma_frequency_eV": 1.82, "highest_plasma_frequency_eV": 2.35, "resistivity_times_mean_free_path_along_best_axis_1e-16_ohm_m2": 16.3, "resistivity_times_mean_free_path_along_worst_axis_1e-16_ohm_m2": 27.1}, "structure": {"cell": {"a": 4.242, "b": 8.745, "c": 4.549}, "sites": [["Ti", "2e", 0.25, 0, 0.227], ["Ti", "4k", 0.25, 0.3232, 0.237], ["V", "2f", 0.25, 0.5, 0.7334], ["Ni", "4k", 0.25, 0.1548, 0.6895]], "relaxed_in": "r²SCAN", "starting_structure": "a calculated one from the Alexandria database"}, "ground_state": {"method": "r²SCAN", "program": "dft", "energy_above_hull_meV_per_atom": 30, "magnetic_order": "antiferromagnetic"}, "notes_on_the_results": {"notes": ["The plasma frequency is 2.35 eV along a, 2.05 along b and 1.82 along c, with a root mean square of 2.08. On their own k-mesh, these sums have 0.86 states per eV and atom at the Fermi level.", "The resistivity times λ is 16.3 × 10⁻¹⁶ Ω m² along a, 21.7 along b and 27.1 along c, with a harmonic mean of 20.8.", "The remaining notes are on the crystal's structure and ground state.", "The crystal's relaxation began in space group P4/mmm with 6 atoms in the primitive cell, and didn't keep that symmetry.", "Against the structure on which the magnetic orders were first compared, the lowest one's relaxation strains the crystal by up to 4.8% and shifts atoms by up to 0.26 Å."]}, "run_times": {"this_property": ["r²SCAN single point with band energies, 22 runs (24 atoms, 256 k-points, spin-polarised): from 50 s (bands at 125 k-points) to 2.5 min (bands at 266 k-points) on 16 vCPUs (AMD EPYC), summing to 40 min.", "BoltzTraP2, band interpolation and Boltzmann transport, 5 runs (24 atoms, 34 bands): from 6 s (52 irreducible k-points) to 30 s (1,864 irreducible k-points) on 4 vCPUs (AMD EPYC), summing to 59 s.", "Together these used 11 vCPU-hours."]}}